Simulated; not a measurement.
{"formula": "SrZn2N2", "space_group": "P-3m1", "property": "band gap under pressure", "method": {"name": "r²SCAN, from cells of slightly less and more volume with the shape and atoms relaxed, at 0 K", "program": "dft", "known_error": "In our tests of r²SCAN on nine mostly stiff crystals without moments, the gap's dE/d ln V was on average 1.0 eV from the measured one and its dE/dP 7 meV per GPa, though a soft crystal's error per GPa can be many times that."}, "caution": "The crystal's structure or ground state is in some doubt; see the notes after the results.", "structure": {"cell": {"a": 3.528, "c": 6.224}, "sites": [["Sr", "1a", 0, 0, 0], ["Zn", "2d", "1/3", "2/3", 0.3714], ["N", "2d", "1/3", "2/3", 0.7232]], "relaxed_in": "r²SCAN", "starting_structure": "a calculated one from the Materials Project"}, "values": {"gap_slope_with_pressure_meV_per_GPa": 38.0, "gap_slope_with_log_volume_eV": -4.64, "least_direct_gap_slope_with_log_volume_eV": -4.64, "hydrostatic_bulk_modulus_GPa": 122}, "ground_state": {"method": "r²SCAN", "program": "dft", "energy_above_hull_meV_per_atom": 0, "band_gap_eV": 0.94, "magnetic_order": "none"}, "notes_on_the_results": {"notes": ["With 2% less and more volume (steps of 0.02 in ln V), and the shape and atoms relaxed, the pressure changes by +2.55 and −2.32 GPa, which is a bulk modulus of 122 GPa. Each 1% of volume changes a by 0.36% and c by 0.28%.", "The r²SCAN gap changes by +92 meV when squeezed and by −93 meV when stretched, so dE/d ln V is −4.64 eV and dE/dP is 38.0 meV per GPa.", "The gap stays direct, so the least direct gap has nearly the same slope.", "The remaining notes are on the crystal's structure and ground state.", "Learned potentials relaxed some other structures of this formula and put them higher, and DFT didn't calculate them, so one may still be lower.", "At its size, the gap in r²SCAN is typically 20 to 40% too narrow, by our tests, and can be under half the real one."]}, "run_times": {"this_property": ["r²SCAN relaxation in a fixed cell, 2 runs (5 atoms, 648 k-points): 5 s (1 step) and 8 s (3 steps) on 4 vCPUs (AMD EPYC).", "r²SCAN relaxation in a fixed cell (5 atoms, 648 k-points, 4 steps): 7 s on 16 vCPUs (AMD EPYC).", "r²SCAN relaxation in a fixed cell, 2 runs (5 atoms, 648 k-points): 10 s (3 steps) and 10 s (2 steps) on 4 vCPUs (AMD EPYC).", "r²SCAN single point with band energies, 3 runs (5 atoms, bands at 63 k-points): from 5 s (196 k-points) to 7 s (375 k-points) on 4 vCPUs (AMD EPYC), summing to 18 s.", "Together these used 5.3 vCPU-minutes."]}}